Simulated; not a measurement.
{"formula": "Re3B", "space_group": "Cmcm", "property": "the elastic constants, and the bulk, shear and Young's moduli", "method": {"name": "small strains, starting from the crystal as relaxed in MS2", "program": "VASP 6.6.1", "run_in": "MS2", "as_run": ["VASP strained the relaxed crystal, in MS2."], "by_quantity": ["elastic constant C₁₁, elastic constant C₁₂, elastic constant C₁₃, elastic constant C₃₃, elastic constant C₄₄, elastic constant C₆₆: MS2; from a calculation that gave no moduli"], "in_general": "The cell is strained slightly along each independent direction, its atoms are relaxed, and the elastic constants are read from the stresses, in the ground state's own method and magnetic order. The moduli are Hill's means for a dense polycrystal at 0 K. They say how a perfect crystal gives at first, and nothing of when it yields or breaks. Our DFT code, VASP or ABINIT gives the forces and stresses, and our own scripts fit the constants to them. Outside our DFT code they also relax the atoms, and they correct VASP's stress for its cutoff.", "caveats": ["This is the usual orthorhombic Re₃B. A monoclinic form has been made under high pressure, of which we have no coordinates."]}, "notes": ["VASP strained the relaxed crystal, in MS2."], "caution": "Some of these results are doubtful; see the notes after them.", "values": {"bulk_modulus_in_GPa": null, "shear_modulus_in_GPa": null, "Young's_modulus_in_GPa": null}, "structure": {"cell": {"a": 2.878, "b": 9.306, "c": 7.258}, "sites": [["Re", "4c", 0, 0.0751, 0.25], ["Re", "8f", 0, 0.3669, 0.0647], ["B", "4c", 0, 0.7544, 0.25]], "relaxed_in": "MS2", "starting_structure": "a measured one from the Crystallography Open Database"}, "notes_on_the_results": {"notes": ["Elastic constants in GPa (atoms relaxed under strains of about 2%, x along a and y in the plane of a and b): C₁₁ = 634, C₁₂ = 291, C₁₃ = 280, C₂₂ = 629, C₂₃ = 300, C₃₃ = 603, C₄₄ = −43.4, C₅₅ = 266, C₆₆ = 251.", "The crystal is mechanically unstable, and has no moduli: the strain ε₄ lowers its energy.", "A strain moves atoms by up to 0.10 Å, so a constant may depend on the strain's size."], "on_the_method": {"caveats": ["The crystal is mechanically unstable, and has no moduli: the strain ε₄ lowers its energy."]}}, "run_times": {"this_calculation": ["The learned potential PET-OMat, finite-difference Hessian to precondition DFT's relaxation, 7 runs (8 atoms): 11 to 12 s each on 4 vCPUs (AMD EPYC), summing to 80 s.", "VASP, MS2 relaxation in a fixed cell for the elastic constants, 7 runs (8 atoms, 5,290 k-points): from 16 min (2 steps) to 2.7 h (6 steps) on 32 vCPUs, summing to 11 h.", "VASP, MS2 single point for the elastic constants (8 atoms, 5,290 k-points): 24 min on 16 vCPUs (AMD EPYC).", "Together these used 362 vCPU-hours."]}}